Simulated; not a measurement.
{"formula": "LaZnAsSe", "space_group": "R-3m", "property": "refractive index and optical absorption", "method": {"name": "r²SCAN+rVV10 by independent particles, moved to HSE06's gap, without excitons, local fields, phonons or spin–orbit coupling", "program": "dft", "known_error": "In our tests on 54 crystals with direct gaps over 1.2 eV, it missed the refractive index measured below the gap by 3% on average, while Abbe numbers were about a quarter too high, and absorption near the edge was often only half the measured."}, "notes": ["Local fields would lower the index and the absorption most for light polarised perpendicular to its layers. In our tests on four layered semiconductors, that index less the one within the layers was 0.2 to 0.6 too high, so a large birefringence may be half the real one, and a small one many times too small or of the wrong sign. r²SCAN+rVV10 misplaces the f levels of La, so the transitions from or to them are unreliable."], "caution": "Some of these results are doubtful; see the notes after them.", "values": {"refractive_index_at_long_wavelengths": 3.06, "electronic_permittivity": 9.38, "refractive_index_at_589_nm": 3.53, "refractive_index_at_589_nm_by_polarisation": {"across c": 3.62, "along c": 3.35}, "birefringence_at_long_wavelengths": 0.245, "birefringence_at_589_nm": 0.271, "abbe_number": null, "onset_of_direct_absorption_at_1_per_μm_eV": 1.67, "onset_above_band_gap_eV": 0.78, "onset_of_direct_absorption_at_10_per_μm_eV": 2.41, "direct_absorption_at_589_nm_per_μm": 3.6, "efficiency_of_an_ideal_solar_cell_0.5_μm_thick_by_direct_absorption_percent": 14.3}, "structure": {"cell": {"a": 4.312, "c": 39.488}, "sites": [["La", "6c", 0, 0, 0.093], ["Zn", "6c", 0, 0, 0.3096], ["As", "6c", 0, 0, 0.3745], ["Se", "6c", 0, 0, 0.2048]], "relaxed_in": "r²SCAN+rVV10", "starting_structure": "a calculated one from the Alexandria database"}, "ground_state": {"method": "r²SCAN+rVV10", "program": "dft", "energy_above_hull_meV_per_atom": 128, "magnetic_order": "none"}, "notes_on_the_results": {"notes": ["Every transition is moved up by 0.41 eV, which makes the least direct gap 0.89 eV, as in HSE06. That is also its band gap.", "The transition across r²SCAN+rVV10's least direct gap, at Γ, is forbidden or nearly so: its Kane energy 2|p|²/m is under 0.01 eV. The first transition at that point whose mean Kane energy is 1 eV or more lies 0.83 eV higher.", "Direct absorption that is under 1 per μm, but can still matter in a thick piece, begins at the least direct gap of 0.89 eV.", "Some polarisation reaches 1 per μm at 1.66 eV, and at 2.25 eV all of them do, a spread of 0.59 eV. By axis, it is first reached at 1.66 eV across c and 2.25 eV along c.", "Up to 8 eV, the mean ε₂, smoothed by 0.1 eV, has peaks of 15 at 3.2 eV and 17 at 4.1 eV.", "Light of 589 nm lies above the direct gap, so the index there is the real part of a complex one, which we haven't tested and which can change fast with the wavelength. The mean index rises by 0.3943 from 656 to 486 nm, for an Abbe number of 6.4, which doesn't count, since the crystal absorbs at or near those wavelengths.", "Sunlight (AM1.5G) offers 52.1 mA/cm² above the band gap of 0.89 eV, of which a film 500 nm thick on a mirror, with no reflection at its front, absorbs 26.7. With only the radiative loss of a perfect absorber with that gap, a film's efficiency would be 14.3%.", "Spin–orbit coupling, which is left out, narrows the band gap by 0.07 eV, and may move the onsets by as much.", "The onsets share the error of HSE06's gap. In our tests on 27 semiconductors to which it gave under 1 eV, HSE06 missed the measured gap by 0.2 eV on average.", "The remaining notes are on the crystal's structure and ground state.", "In r²SCAN+rVV10, a gap as narrow as this crystal's is often half the real one, or less."]}, "run_times": {"this_property": ["HSE06 single point with band energies (8 atoms, 100 k-points, bands at 2 k-points): 32 s on 16 vCPUs (AMD EPYC).", "r²SCAN+rVV10 single point with independent-particle optics (8 atoms, 169 k-points, 117 bands, k·p interpolation between the k-points): 48 s on 4 vCPUs (AMD EPYC).", "r²SCAN+rVV10 single point with independent-particle optics (8 atoms, 169 k-points, 1 k-point for the optics, 35 empty bands): 26 s on 4 vCPUs (AMD EPYC).", "Together these used 13 vCPU-minutes."]}}